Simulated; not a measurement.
{"material": "amorphous SiO₂/largely crystalline HfO₂ with an oxide layer of 75% Ta and 25% In", "family": "dipole layers between amorphous silica and largely crystalline hafnia", "design": {"dopant": "In", "codopant": "Ta", "share": 75}, "added_cations_1e14_per_cm2": {"In": 1.81, "Ta": 5.44}, "method": "Learned potentials made this structure. NEP89 quenched the two films, and PET-MAD relaxed them, and then, with every mass set to 25 u, melted the middle of the stack at 5000 K, held it at 3200 K for 4.5 ps, cooled it to 1400 K in 9 ps and then to 100 K, and relaxed it. r²SCAN at 500 eV (PAW, Γ point, dipole correction) then relaxed it for up to 12 steps, towards 0.12 eV/Å. Atoms tagged 0 stayed where the potentials put them, and those tagged 2 moved as one body. The undoped stacks' and crystalline oxides' values were calculated beforehand in the DFT code, with the same PAW files. A threshold shift is the vacuum step of a blank, which is the same stack with a layer of HfO₂, less this stack's.", "check_against_measurements": "This method missed its check: for six elements, differences between mean shifts were 0.32 V off, where 0.25 was allowed and predicting no change gives 0.44. That supports a large change's direction, and not its size. The other quantities are unchecked. No measured shift was compared for In.", "limits": "There is no silicon channel, gate metal or fixed charge, and the layer was put at the interface by hand. The potentials have no explicit long-range electrostatics. PET-MAD's energies favour large dipoles more than r²SCAN's do, so it probably exaggerates differences between layers. The slab's free faces can set its gap. The melt's height is fixed by an assumed volume for each oxide, which the added thickness mostly repeats.", "note": "This is one small glass. Its step scatters from glass to glass by 0.6 to 1.2 V, depending on the layer, so only the mean of many is a prediction. A state's shares are as the DFT code divides it among the atoms, and another division would give other shares.", "zero_of_the_shifts": "The blank only adds HfO₂ to HfO₂, which should shift nothing, yet its vacuum step lies 0.26 ± 0.05 V from that of the stack with no layer, for an unknown cause. So the zero of these shifts is unsure by about that much, and those from the blank were mostly more negative than the measured ones. This layer's mean shift is negative from the blank and positive from the stack with no layer, so the calculation doesn't show which way it moves a threshold.", "threshold_shift_of_all_cells_V": {"mean": -0.148, "standard_error": 0.063, "cells": 125, "mean_from_the_stack_with_no_layer": 0.108}, "r2SCAN": {"vacuum_step_hafnia_less_silica_eV": -1.103, "slab_gap_eV": 3.525, "highest_filled_state_shares": {"Si": 0.0, "O": 0.95, "Hf": 0.05, "Ta": 0.0, "In": 0.0}, "lowest_empty_state_shares": {"Si": 0.01, "O": 0.46, "Hf": 0.08, "Ta": 0.24, "In": 0.21}, "threshold_shift_V": -0.37, "largest_force_left_eV_per_angstrom": 0.653, "dopants": {"In": {"effective_coordination_number": 4.7, "oxygen_bond_angstrom": 2.152, "share_of_its_oxygens_on_Si": 0.2, "share_of_its_oxygens_on_Hf": 0.8}, "Ta": {"effective_coordination_number": 4.97, "oxygen_bond_angstrom": 1.936, "share_of_its_oxygens_on_Si": 0.29, "share_of_its_oxygens_on_Hf": 0.5}}, "Si_O_Si_bridges": 43, "oxygens_on_one_Si": 10, "O_O_bonds": 0}, "structure_from_the_learned_potentials": {"cell_angstrom": [10.5, 10.5, 30.0], "elements": "Si Si O O O O O Si O O Si O O O Si O O O Si O O Si Si O O O O Si O O O O Si O Si O Si O Si O O O O O Si O Si Si Si O O Si Si O O O O O O Si O O O O O Si O Si Si O Si O O O O Hf O Hf Hf Hf O O O O O O Hf Hf Hf O O O Hf Hf Hf O O O O O Hf O O O O Hf Hf O O Hf O Hf O O O Hf Hf O O O Hf Hf O O Hf O Hf Hf O Hf O Hf O O O O O O O O O O O O O Ta O O O Ta O O O O O O O Ta Ta O O In Ta In O O O O Ta O", "tags": "00011101010000001100100100011011000111101101111110000000010110110001011022212212211211211212211211212222111122221212121212111122212211111111222211111111111111111111111111", "positions_angstrom": [[7.484, 8.54, 6.454], [7.099, 0.85, 6.443], [1.597, 6.34, 6.112], [5.405, 0.436, 12.076], [5.23, 4.148, 12.375], [7.772, 9.913, 11.681], [4.735, 9.194, 9.121], [2.667, 8.515, 12.128], [6.748, 2.186, 5.576], [10.143, 10.28, 12.404], [2.865, 2.581, 6.579], [6.34, 3.605, 7.687], [8.898, 7.745, 6.501], [1.711, 3.65, 6.142], [1.023, 4.974, 6.754], [5.766, 0.5, 7.342], [1.176, 8.185, 12.617], [7.077, 5.052, 15.316], [5.43, 6.338, 6.218], [4.28, 2.982, 5.939], [7.441, 2.07, 11.704], [6.027, 9.98, 8.593], [9.657, 0.68, 8.273], [9.974, 2.535, 11.742], [5.428, 6.012, 7.833], [2.886, 7.628, 8.069], [1.308, 4.886, 8.356], [3.345, 6.523, 14.299], [1.008, 6.359, 10.799], [9.919, 5.189, 6.562], [6.59, 0.47, 9.723], [10.062, 6.169, 13.089], [6.574, 5.019, 8.47], [10.076, 2.051, 9.067], [5.82, 3.424, 6.146], [1.667, 2.912, 10.398], [6.781, 0.642, 11.302], [3.796, 1.824, 13.691], [0.143, 7.129, 11.967], [6.456, 7.503, 5.788], [4.46, 2.532, 10.416], [9.971, 4.498, 9.987], [7.07, 8.876, 8.002], [3.529, 7.338, 12.865], [5.013, 4.062, 10.771], [6.327, 4.7, 10.039], [8.642, 2.619, 12.673], [4.344, 0.292, 13.27], [9.281, 9.618, 11.14], [3.097, 2.569, 8.179], [2.08, 8.963, 5.983], [1.762, 10.338, 6.813], [2.645, 7.499, 6.464], [8.332, 1.097, 7.463], [2.472, 10.2, 8.257], [7.482, 9.965, 5.642], [10.321, 6.966, 8.512], [2.693, 8.627, 10.509], [4.007, 6.961, 5.775], [0.422, 5.725, 9.451], [3.098, 9.958, 12.703], [2.395, 1.121, 6.058], [9.505, 10.159, 9.596], [3.652, 4.69, 10.051], [0.201, 0.15, 7.142], [9.241, 6.435, 7.391], [7.943, 5.784, 8.082], [0.039, 2.99, 10.292], [3.154, 8.936, 8.991], [9.521, 8.025, 11.191], [3.093, 3.158, 9.681], [5.884, 4.93, 5.49], [5.645, 4.18, 22.493], [5.648, 7.681, 22.487], [8.173, 0.687, 22.688], [0.223, 7.906, 20.193], [8.17, 7.685, 22.684], [4.389, 0.68, 24.071], [5.756, 5.747, 16.631], [9.638, 4.183, 24.083], [2.919, 7.678, 22.678], [4.675, 3.188, 18.93], [0.817, 1.068, 18.388], [0.398, 0.694, 22.489], [4.133, 6.786, 17.58], [1.664, 6.069, 20.847], [4.39, 4.179, 24.076], [9.453, 1.993, 18.007], [0.688, 0.654, 20.422], [5.679, 2.433, 24.45], [4.607, 5.73, 20.252], [0.394, 4.181, 22.5], [9.639, 7.684, 24.072], [7.628, 8.96, 17.579], [0.581, 4.314, 20.172], [3.239, 2.426, 24.505], [1.623, 9.396, 20.792], [10.2, 0.93, 16.267], [0.43, 9.435, 24.434], [1.44, 0.528, 14.612], [1.807, 9.431, 22.966], [0.396, 7.68, 22.489], [2.923, 0.684, 22.68], [3.24, 9.429, 24.492], [9.816, 6.085, 20.002], [7.862, 0.576, 20.38], [6.006, 4.235, 20.209], [6.744, 4.936, 18.305], [8.489, 5.939, 24.504], [9.642, 0.685, 24.074], [5.649, 0.691, 22.491], [1.803, 2.431, 22.979], [5.633, 9.375, 17.588], [5.678, 9.432, 24.438], [3.407, 0.583, 17.87], [7.055, 5.933, 22.976], [3.829, 8.903, 17.9], [8.17, 4.184, 22.696], [1.498, 7.51, 18.515], [3.24, 5.934, 24.502], [5.86, 7.573, 20.409], [7.057, 9.435, 22.975], [1.484, 2.497, 20.836], [2.002, 4.508, 18.821], [0.593, 7.62, 16.432], [6.93, 2.41, 20.749], [4.387, 7.678, 24.066], [1.802, 5.928, 22.978], [8.491, 9.434, 24.502], [2.959, 6.159, 19.206], [0.429, 5.936, 24.45], [7.055, 2.435, 22.981], [9.767, 3.906, 18.552], [6.274, 2.486, 14.268], [9.607, 9.668, 20.336], [6.969, 7.416, 16.426], [7.0, 5.859, 20.909], [6.808, 9.429, 20.864], [9.546, 8.023, 17.841], [8.001, 0.449, 18.377], [8.491, 2.433, 24.51], [5.678, 5.932, 24.443], [0.431, 2.43, 24.453], [2.919, 4.18, 22.694], [4.708, 3.863, 16.061], [7.196, 1.447, 15.521], [2.09, 6.921, 15.246], [4.064, 8.281, 19.738], [8.477, 4.07, 13.31], [4.6, 3.474, 14.045], [10.208, 8.876, 15.097], [7.677, 7.228, 13.722], [5.078, 10.052, 14.503], [9.673, 6.094, 15.956], [8.17, 2.581, 16.557], [5.703, 1.45, 16.703], [7.67, 10.07, 15.6], [10.2, 0.042, 14.3], [1.649, 0.7, 16.631], [4.805, 6.807, 14.996], [9.484, 1.784, 20.1], [8.655, 5.912, 18.279], [8.582, 5.739, 14.35], [6.282, 8.394, 14.655], [2.526, 2.373, 16.382], [8.771, 1.512, 13.956], [7.255, 7.6, 18.997], [3.316, 4.897, 14.026], [4.214, 2.332, 17.38], [2.016, 9.316, 16.712]]}, "structure_after_r2SCAN": {"cell_angstrom": [10.5, 10.5, 30.0], "elements": "Si Si O O O O O Si O O Si O O O Si O O O Si O O Si Si O O O O Si O O O O Si O Si O Si O Si O O O O O Si O Si Si Si O O Si Si O O O O O O Si O O O O O Si O Si Si O Si O O O O Hf O Hf Hf Hf O O O O O O Hf Hf Hf O O O Hf Hf Hf O O O O O Hf O O O O Hf Hf O O Hf O Hf O O O Hf Hf O O O Hf Hf O O Hf O Hf Hf O Hf O Hf O O O O O O O O O O O O O Ta O O O Ta O O O O O O O Ta Ta O O In Ta In O O O O Ta O", "tags": "00011101010000001100100100011011000111101101111110000000010110110001011022212212211211211212211211212222111122221212121212111122212211111111222211111111111111111111111111", "positions_angstrom": [[7.484, 8.54, 6.454], [7.099, 0.85, 6.443], [1.597, 6.34, 6.112], [5.451, 0.472, 11.995], [5.326, 4.197, 12.256], [7.801, 9.931, 11.653], [4.735, 9.194, 9.121], [2.656, 8.626, 12.08], [6.748, 2.186, 5.576], [10.228, 10.324, 12.167], [2.865, 2.581, 6.579], [6.34, 3.605, 7.687], [8.898, 7.745, 6.501], [1.711, 3.65, 6.142], [1.023, 4.974, 6.754], [5.766, 0.5, 7.342], [1.177, 8.228, 12.595], [6.461, 4.936, 14.631], [5.43, 6.338, 6.218], [4.28, 2.982, 5.939], [7.508, 2.114, 11.607], [6.027, 9.98, 8.593], [9.657, 0.68, 8.273], [10.023, 2.606, 11.748], [5.428, 6.012, 7.833], [2.886, 7.628, 8.069], [1.308, 4.886, 8.356], [3.388, 6.642, 14.181], [0.98, 6.326, 10.836], [9.919, 5.189, 6.562], [6.634, 0.478, 9.684], [9.946, 6.281, 13.126], [6.574, 5.019, 8.47], [10.076, 2.051, 9.067], [5.82, 3.424, 6.146], [1.675, 2.936, 10.385], [6.833, 0.68, 11.255], [3.944, 2.021, 13.588], [0.125, 7.159, 11.965], [6.456, 7.503, 5.788], [4.462, 2.542, 10.388], [9.958, 4.5, 9.959], [7.07, 8.876, 8.002], [3.562, 7.448, 12.75], [5.029, 4.069, 10.699], [6.359, 4.7, 10.019], [8.671, 2.638, 12.641], [4.358, 0.474, 13.172], [9.28, 9.604, 11.047], [3.097, 2.569, 8.179], [2.08, 8.963, 5.983], [1.762, 10.338, 6.813], [2.645, 7.499, 6.464], [8.332, 1.097, 7.463], [2.472, 10.2, 8.257], [7.482, 9.965, 5.642], [10.321, 6.966, 8.512], [2.614, 8.658, 10.47], [4.007, 6.961, 5.775], [0.415, 5.726, 9.452], [3.139, 10.081, 12.574], [2.395, 1.121, 6.058], [9.474, 10.106, 9.507], [3.667, 4.703, 9.998], [0.201, 0.15, 7.142], [9.241, 6.435, 7.391], [7.943, 5.784, 8.082], [0.05, 3.006, 10.275], [3.154, 8.936, 8.991], [9.515, 8.015, 11.141], [3.094, 3.17, 9.665], [5.884, 4.93, 5.49], [5.67, 3.999, 22.087], [5.672, 7.5, 22.08], [8.197, 0.506, 22.281], [0.15, 7.807, 19.686], [8.194, 7.504, 22.278], [4.413, 0.499, 23.664], [5.731, 5.745, 16.42], [9.663, 4.002, 23.676], [2.943, 7.496, 22.271], [4.54, 2.964, 18.847], [0.846, 0.91, 18.064], [0.423, 0.512, 22.083], [4.121, 6.55, 17.301], [1.673, 5.849, 20.478], [4.415, 3.998, 23.67], [9.474, 1.824, 17.665], [0.687, 0.481, 20.054], [5.703, 2.252, 24.044], [4.62, 5.607, 19.906], [0.419, 4.0, 22.093], [9.663, 7.503, 23.665], [7.749, 8.741, 17.141], [0.625, 4.123, 19.824], [3.264, 2.245, 24.099], [1.594, 9.201, 20.34], [10.23, 0.821, 15.974], [0.455, 9.254, 24.027], [1.482, 0.414, 14.371], [1.832, 9.25, 22.56], [0.421, 7.498, 22.082], [2.947, 0.503, 22.274], [3.264, 9.248, 24.085], [9.83, 5.936, 19.614], [7.857, 0.393, 19.978], [5.966, 4.037, 19.903], [6.692, 4.688, 17.926], [8.514, 5.758, 24.098], [9.667, 0.504, 23.668], [5.674, 0.51, 22.085], [1.828, 2.25, 22.573], [5.716, 9.07, 17.023], [5.703, 9.251, 24.032], [3.47, 0.382, 17.501], [7.079, 5.752, 22.569], [3.886, 8.746, 17.455], [8.195, 4.003, 22.29], [1.5, 7.284, 18.122], [3.265, 5.752, 24.096], [5.888, 7.39, 19.996], [7.082, 9.254, 22.568], [1.511, 2.315, 20.448], [2.039, 4.309, 18.452], [0.549, 7.511, 16.185], [6.961, 2.251, 20.368], [4.412, 7.497, 23.659], [1.827, 5.747, 22.572], [8.516, 9.253, 24.096], [2.936, 5.97, 18.883], [0.454, 5.754, 24.044], [7.079, 2.254, 22.575], [9.801, 3.722, 18.244], [6.39, 2.322, 14.102], [9.565, 9.545, 20.019], [7.272, 7.115, 15.855], [7.037, 5.672, 20.488], [6.839, 9.212, 20.419], [9.691, 8.182, 17.684], [8.001, 0.262, 17.961], [8.516, 2.252, 24.103], [5.703, 5.751, 24.036], [0.455, 2.249, 24.047], [2.944, 3.999, 22.287], [4.702, 3.826, 16.081], [7.156, 1.289, 15.391], [2.015, 6.855, 15.001], [4.14, 8.175, 19.299], [8.503, 4.09, 13.32], [4.919, 3.656, 14.006], [10.13, 8.793, 14.867], [7.48, 7.185, 13.304], [5.066, 10.197, 14.407], [9.497, 5.959, 15.87], [8.18, 2.522, 16.295], [5.744, 1.396, 16.634], [7.692, 9.91, 15.266], [10.219, -0.025, 14.082], [1.714, 0.564, 16.344], [4.707, 7.185, 14.995], [9.477, 1.603, 19.728], [8.614, 5.545, 18.002], [8.356, 5.833, 14.199], [6.238, 8.48, 14.32], [2.521, 2.265, 16.183], [8.826, 1.455, 13.817], [7.222, 7.294, 18.449], [3.597, 5.048, 13.995], [4.183, 2.258, 17.199], [2.018, 9.155, 16.406]]}, "run_times": ["melt and quench of 2 cells with the learned potential PET-MAD, 64 runs (170 atoms): 2,376 to 5,275 s each on 4 vCPUs (AMD EPYC, Intel Xeon).", "r²SCAN relaxation, 128 runs (170 atoms): 103 to 959 s each on 16 vCPUs (AMD EPYC, Intel Xeon).", "HSE06 single point, 4 runs (170 atoms): 453 to 756 s each on 16 vCPUs (AMD EPYC, Intel Xeon)."]}